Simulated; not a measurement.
{"formula": "C12H12Br2CuN2", "space_group": "C2/c", "property": "refractive index and optical absorption", "method": {"name": "r²SCAN+rVV10 by independent particles, moved to HSE06's gap, without excitons, local fields, phonons or spin–orbit coupling", "program": "dft", "known_error": "We have no test on magnets, and in our tests on 54 other crystals with direct gaps over 1.2 eV, it missed the refractive index measured below the gap by 3% on average."}, "notes": ["The onsets share the error of HSE06's gap. In our tests on 44 magnetic insulators of 3d metals, HSE06 missed the measured gap, mostly an edge of absorption, by 0.7 eV on average, and was usually too wide.", "Coordinates of k are in the reciprocal axes of the conventional cell.", "The remaining notes are on the crystal's structure and ground state.", "r²SCAN binds monovalent Cu in halides too weakly against divalent Cu and the metal, by 0.3 to 0.5 eV for each Cu atom in our tests against measurement. So it makes the real CuCl, CuBr and CuI unstable, and halides with less Cu too stable.", "Without a U, the gap in r²SCAN+rVV10 of a compound with moments on an open d shell can be several times too narrow.", "r²SCAN+rVV10 can choose the wrong magnetic order, or give one to a crystal that really has none."], "caution": "Some of these results are doubtful; see the notes after them.", "structure": {"cell": {"a": 18.118, "b": 9.776, "c": 7.187, "beta": 108.14}, "sites": [["N", "8f", 0.067, 0.2334, 0.3867], ["H", "8f", 0.0578, 0.4234, 0.8363], ["H", "8f", 0.1554, 0.1215, 0.5704], ["H", "8f", 0.1793, 0.3184, 0.0118], ["H", "8f", 0.2387, 0.3258, 0.7021], ["H", "8f", 0.2107, 0.3899, 0.2492], ["H", "8f", 0.263, 0.426, 0.0859], ["Cu", "4e", 0, 0.0751, 0.25], ["C", "8f", 0.0386, 0.3584, 0.3234], ["C", "8f", 0.0809, 0.477, 0.3912], ["C", "8f", 0.1366, 0.2243, 0.5223], ["C", "8f", 0.1548, 0.4679, 0.5267], ["C", "8f", 0.1819, 0.338, 0.5948], ["C", "8f", 0.2045, 0.4092, 0.0952], ["Br", "8f", 0.0832, 0.1014, 0.9448]], "relaxed_in": "r²SCAN+rVV10", "starting_structure": "a measured one from the Crystallography Open Database"}, "values": {"refractive_index_at_long_wavelengths": 1.85, "electronic_permittivity": 3.41, "refractive_index_at_589_nm": 1.9, "refractive_index_at_589_nm_by_polarisation": {"at 25° from c": 1.64, "along b": 1.97, "at 43° from a": 2.06}, "birefringence_at_long_wavelengths": 0.376, "birefringence_at_589_nm": 0.42, "abbe_number": 21, "onset_of_direct_absorption_at_1_per_μm_eV": 3.54, "onset_above_band_gap_eV": 0.63, "onset_of_direct_absorption_at_10_per_μm_eV": 4.85, "direct_absorption_at_589_nm_per_μm": 0, "efficiency_of_an_ideal_solar_cell_0.5_μm_thick_by_direct_absorption_percent": 1.3}, "ground_state": {"method": "r²SCAN+rVV10", "program": "dft", "energy_above_hull_meV_per_atom": 189, "magnetic_order": "ferromagnetic", "kind_of_order_is_decided_in_this_method": false}, "notes_on_the_results": {"notes": ["Every transition is moved up by 1.70 eV, which makes the least direct gap 3.03 eV, as in HSE06. The band gap in HSE06 is 2.91 eV, and without a phonon or the flip of a spin nothing is absorbed between the two.", "The transition across r²SCAN+rVV10's least direct gap, at the zone-boundary point k = (0.5, 0.5, 0), is forbidden or nearly so: its Kane energy 2|p|²/m is under 0.01 eV. The first transition at that point whose mean Kane energy is 1 eV or more lies 2.25 eV higher.", "Direct absorption that is under 1 per μm, but can still matter in a thick piece, begins at the least direct gap of 3.03 eV.", "Some polarisation reaches 1 per μm at 3.19 eV, but from 3.26 to 3.52 eV none does, and only at 3.92 eV do they all. The first polarisation lies at 54° from a and the last at 49° from a, 5° apart. In between, the strongest absorption falls back to 0.00 per μm, at 3.42 eV.", "Up to 10 eV, the mean ε₂, smoothed by 0.1 eV, has peaks of 5.2 at 5.2 eV, 2.6 at 6.6 eV and 2.8 at 7.8 eV.", "Sunlight (AM1.5G) offers 2.4 mA/cm² above the band gap of 2.91 eV, of which a film 500 nm thick on a mirror, with no reflection at its front, absorbs 0.5 by direct transitions. With only the radiative loss of a perfect absorber with that gap, a film's efficiency would be 1.3%. That is as uncertain as the absorption near the edge.", "The shift exceeds the gap that it corrects, so the strength of the absorption near the edge is uncertain. Where that absorption is strong, the index is uncertain too, even at long wavelengths. In a magnet one shift for all transitions is crude, and those within an ion's own shell, which colour many such crystals, are missing. Local fields would lower the index and the absorption most for light polarised perpendicular to its chains.", "A weaker band lies below the main absorption, and the onset at 1 per μm may be either's.", "The remaining notes are on the crystal's structure and ground state.", "Its volume ends 6% smaller than in the measured structure from which it began. The calculation leaves out thermal and zero-point expansion.", "The magnetic order is undecided, since the lowest states are too close to rank with confidence.", "The gap depends on the order: in r²SCAN+rVV10 and on the same k-points, another state, with opposed spins and no net moment, has a gap that is 0.06 eV wider."]}, "run_times": {"this_property": ["HSE06 single point with band energies (58 atoms, 16 k-points, bands at 4 k-points, spin-polarised): 1.7 min on 32 vCPUs (Intel Xeon).", "r²SCAN+rVV10 single point with independent-particle optics (58 atoms, 72 k-points, 248 bands, k·p interpolation between the k-points, spin-polarised): 5.1 min on 16 vCPUs (Intel Xeon).", "r²SCAN+rVV10 single point with independent-particle optics (58 atoms, 72 k-points, 1 k-point for the optics, 70 empty bands, spin-polarised): 2.2 min on 16 vCPUs (Intel Xeon).", "Together these used 2.8 vCPU-hours."]}}